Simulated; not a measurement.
{"formula": "AgScS2", "space_group": "P-3m1", "property": "elastic stiffness", "method": {"name": "r²SCAN, from the stresses under strains of about 1% with the atoms relaxed, at 0 K", "program": "dft", "known_error": "In our tests of r²SCAN on semiconductors and insulators without moments, the bulk modulus was typically 6% from the measured one (167 crystals), and the shear modulus 4%, mostly too high (57)."}, "notes": ["The constants are the independent ones, in Voigt's notation, with x along a and y in the plane of a and b.", "The first three moduli are a polycrystal's, as Hill's means of Reuss's and Voigt's bounds, and they give the sound speeds and the Debye temperature. The hydrostatic bulk modulus is a single crystal's, in the limit of zero pressure. The minimum conductivity is Cahill's estimate of what vibrations alone would carry in the same solid fully disordered, at high temperature, and isn't the crystal's.", "An elastically stable crystal can still have unstable vibrations.", "The remaining notes are on the crystal's structure and ground state.", "r²SCAN puts Cu's and Ag's filled d levels too high, so such a compound's gap is typically 0.6 to 1.1 eV too narrow, and can close."], "caution": "Some of these results are doubtful; see the notes after them.", "values": {"bulk_modulus_GPa": 77.6, "shear_modulus_GPa": 19.8, "young_modulus_GPa": 54.9, "poisson_ratio": 0.38, "elastically_stable": true, "elastic_constants_GPa": {"C11": 133, "C12": 54.2, "C13": 49.2, "C33": 128, "C44": 6.9, "C14": 4.2}, "density_g_per_cm3": 4.68, "hydrostatic_bulk_modulus_GPa": 77.5, "bulk_modulus_bounds_GPa": [77.5, 77.7], "shear_modulus_bounds_GPa": [13.0, 26.7], "universal_anisotropy_index": 5.3, "bulk_over_shear_modulus": 3.91, "young_moduli_along_x_y_z_GPa": [98.7, 98.7, 102], "linear_compressibilities_along_x_y_z_per_TPa": [4.12, 4.12, 4.65], "longitudinal_sound_speed_km_per_s": 4.72, "transverse_sound_speed_km_per_s": 2.06, "mean_sound_speed_km_per_s": 2.33, "debye_temperature_K": 258, "minimum_lattice_thermal_conductivity_W_per_m_K": 0.68}, "structure": {"cell": {"a": 3.718, "c": 6.434}, "sites": [["Ag", "1a", 0, 0, 0], ["Sc", "1b", 0, 0, 0.5], ["S", "2d", "1/3", "2/3", 0.2739]], "relaxed_in": "r²SCAN", "starting_structure": "a calculated one from the Open Quantum Materials Database"}, "ground_state": {"method": "r²SCAN", "program": "dft", "energy_above_hull_meV_per_atom": 0, "magnetic_order": "none"}, "notes_on_the_results": {"notes": ["The crystal is so anisotropic that its polycrystal's shear modulus, and what follows from that, is only a rough guide."]}, "run_times": {"this_property": ["r²SCAN relaxation in a fixed cell for the elastic constants, 5 runs (4 atoms, 288 k-points): from 6 s (2 steps) to 10 s (3 steps) on 4 vCPUs (AMD EPYC), summing to 42 s."]}}